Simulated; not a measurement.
{"formula": "Ca4PtGe3", "space_group": "Pmm2", "property": "plasma frequency and Fermi velocity", "method": {"name": "r²SCAN", "program": "The DFT code and BoltzTraP2 26.3.1", "known_error": "In our tests on 28 metals, its plasma frequencies missed the measured ones by 13% in the median and were mostly too high, most of all in the magnets Fe and FeSn, at 1.7 and 2.6 times the measured."}, "notes": ["BoltzTraP2 interpolated the bands from 456 irreducible k-points. The sums over the Fermi surface are at 300 K, without spin–orbit coupling. The plasma frequency is Drude's, unscreened. All electrons are taken to have one mean free path λ, which isn't calculated. Correlations that make electrons heavier are left out."], "structure": {"cell": {"a": 4.068, "b": 4.528, "c": 10.699}, "sites": [["Ca", "1a", 0, 0, 0], ["Ca", "1b", 0, 0.5, 0.4879], ["Ca", "1c", 0.5, 0, 0.7125], ["Ca", "1d", 0.5, 0.5, 0.2145], ["Pt", "1a", 0, 0, 0.2889], ["Ge", "1b", 0, 0.5, 0.7756], ["Ge", "1c", 0.5, 0, 0.4197], ["Ge", "1d", 0.5, 0.5, 0.9246]], "relaxed_in": "r²SCAN", "starting_structure": "a calculated one from the Alexandria database"}, "values": {"plasma_frequency_eV": 3.0, "rms_fermi_velocity_1e5_m_per_s": 3.89, "resistivity_times_mean_free_path_1e-16_ohm_m2": 24.5, "lowest_plasma_frequency_eV": 1.5, "highest_plasma_frequency_eV": 4.36, "resistivity_times_mean_free_path_along_best_axis_1e-16_ohm_m2": 12.7, "resistivity_times_mean_free_path_along_worst_axis_1e-16_ohm_m2": 70.8}, "ground_state": {"method": "r²SCAN", "program": "dft", "energy_above_hull_meV_per_atom": 54, "magnetic_order": "none"}, "notes_on_the_results": {"notes": ["The plasma frequency is 4.36 eV along a, 2.40 along b and 1.50 along c, with a root mean square of 3.00. On their own k-mesh, these sums have 0.56 states per eV and atom at the Fermi level.", "The resistivity times λ is 12.7 × 10⁻¹⁶ Ω m² along a, 33.7 along b and 70.8 along c, with a harmonic mean of 24.5."]}, "run_times": {"this_property": ["r²SCAN single point with band energies (8 atoms, 240 k-points, bands at 72 k-points): 29 s on 4 vCPUs (AMD EPYC).", "r²SCAN single point with band energies, 4 runs (8 atoms, 240 k-points): from 13 s (bands at 189 k-points) to 22 s (bands at 320 k-points) on 16 vCPUs (AMD EPYC), summing to 68 s.", "BoltzTraP2, band interpolation and Boltzmann transport, 3 runs (8 atoms, 5 bands): from 3 s (189 irreducible k-points) to 5 s (456 irreducible k-points) on 4 vCPUs (AMD EPYC), summing to 12 s.", "Together these used 21 vCPU-minutes."]}}